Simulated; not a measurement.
{"formula": "Mg2Zn3SeS4", "space_group": "I-4m2", "property": "point defect", "of": {"defect": "Zn vacancy", "site": ["Zn", "2a", 0, 0, 0]}, "method": {"name": "HSE06 supercell at one k-point, with the atoms held where r²SCAN left them after a search in PBEsol, and corrected for its size", "program": "VASP 6.6.1, with our DFT code for the band gap and the permittivities, and pydefect 0.10.1 for the correction", "known_error": "This sort of defect wasn't checked systematically, but donors' levels deeper than 0.1 eV were 0.3 eV from measured ones on average, and anion vacancies' 0.5 eV; it binds localised holes less deeply than our study in r²SCAN, by up to 2 eV in the widest gaps."}, "notes": ["At a charge of 0 or above, the vacancy's holes can bond the anions around it in many ways. So further starting structures brought those anions together, or moved one towards the empty site. The most promising new structures, if any, were also relaxed in r²SCAN, and count where it finds them clearly lower. A still lower one isn't ruled out.", "Only the nearest neighbours are listed, so longer bonds may be left out.", "The remaining notes are on the crystal's structure and ground state.", "The gap in r²SCAN is typically 20 to 30% too narrow, by our tests."], "caution": "Some of these results are doubtful; see the notes after them.", "structure": {"cell": {"a": 3.917, "c": 27.898}, "sites": [["Mg", "4e", 0, 0, 0.1925], ["Zn", "2a", 0, 0, 0], ["Zn", "4e", 0, 0, 0.4066], ["Se", "2c", 0, 0.5, 0.25], ["S", "4f", 0, 0.5, 0.0467], ["S", "4f", 0, 0.5, 0.6403]], "relaxed_in": "r²SCAN", "starting_structure": "a calculated one, made by putting other elements into a structure from the Materials Project or the Crystallography Open Database and relaxing it with the learned potential PET-OMat"}, "values": {"host_band_gap_eV": 3.53, "stable_charges": null, "transition_levels": [{"charges": "+4/+2", "above_valence_band_eV": null, "below_conduction_band_eV": null}, {"charges": "+2/0", "above_valence_band_eV": 0.84, "below_conduction_band_eV": 2.69}, {"charges": "0/-2", "above_valence_band_eV": null, "below_conduction_band_eV": null}]}, "ground_state": {"method": "r²SCAN", "program": "our DFT code", "energy_above_hull_meV_per_atom": 41, "magnetic_order": "none"}, "notes_on_the_results": {"notes": ["Charges from +4 to −2 were calculated, in a supercell of 90 atoms whose images lie 11.7 Å apart. There, at one mean-value k-point, away from Γ, VASP relaxed 33 defect structures with PBEsol, and then, with r²SCAN, the best at each charge that the defect held. A relaxation stops, often at its first step in the second functional, once it is predicted to gain under 4 meV more in the first or 8 meV in the second, and that gain is counted. One that runs out of steps may have up to 50 meV left. The size correction (after Kumagai and Oba) uses a static permittivity of 7.5 to 7.9 by axis. Of two sites it is on the one that is lowest at a charge of −2, by 0.02 eV in PBEsol. Its other charges were started only there, and on another site its levels may differ.", "VASP then ran HSE06 on seven of the defect's structures and on the perfect cell, with the atoms held. Those are the states that were stable in r²SCAN or might become so, and the hybrid hasn't tested any other charge. The valence-band top is the perfect cell's highest level, moved by r²SCAN's step from its k-point to the true top, and the gap of 3.5 eV is HSE06's by our DFT code.", "A hybrid can put a charge's structures and spins in another order than r²SCAN does, and tends to favour bonds between anions. So any other one that r²SCAN had relaxed was to be repeated too, if by r²SCAN's differences of energy it would come within 0.2 eV of being stable in HSE06, within 0.5 eV at a charge that HSE06 hadn't yet run, or within 0.8 eV where it has more such bonds than r²SCAN's choice. That added one run, at a charge of +2, but that changes none of the stable states. One further state at a charge of +1 was left out, since r²SCAN holds its carriers only loosely. It may be stable all the same.", "The level (+2/0) lies 0.84 eV above the valence-band top and 2.69 eV below the conduction-band bottom. It takes more than one electron at once, but a charge between may be stable, so a negative U isn't shown.", "At a charge of −2, its 4 nearest S (at first 2.35 Å away) move about 0.05 Å inwards. At a charge of 0, its 4 nearest S (at first 2.35 Å away) move by up to 0.5 Å inwards, and two S have formed a bond of 2.12 Å. At a charge of +2, one S atom nearby moves 2.2 Å, into the empty site, and then has 2 S at 2.09 Å. At a charge of +4, one S atom nearby moves 1.9 Å, into the empty site, and then has 2 S at 1.98 to 2.11 Å, while one other S atom moves 1.9 Å towards the site, and 4 atoms have between them formed 3 S–S bonds of 1.98 to 2.11 Å.", "HSE06 often makes so wide a gap too narrow, by a few tenths of an eV or, in the widest, by over 2 eV, so levels may lie further from one edge or both than is given, and one just inside the true gap may be missed.", "Separate calculations, on this crystal or similar ones, suggest that, at a charge of +3, +2, 0 or −1, the vacancy may have a lower structure than this search found. So the values that this is estimated to change most aren't given, and others may be off by some tenths of an eV. The other values and notes are for the structures that were found, which may persist behind a barrier that wasn't calculated."]}, "run_times": {"this_property": ["Our DFT code, r²SCAN single point (10 atoms, 49 k-points): 7 s on 4 vCPUs (AMD EPYC).", "Our DFT code, HSE06 single point with band energies (10 atoms, 49 k-points, bands at 2 k-points): 62 s on 16 vCPUs (AMD EPYC).", "Our DFT code, r²SCAN single point with band energies (10 atoms, 144 k-points, bands at 4 k-points): 10 s on 4 vCPUs (AMD EPYC).", "Our DFT code, r²SCAN DFPT Γ-point phonons, permittivity and Born charges with their ground state (10 atoms, 81 k-points, further k-points of its own for the field's response): 51 s on 4 vCPUs (AMD EPYC 9R45).", "pydefect, finite-size charge corrections, 47 runs: 2 to 5 s each on 4 vCPUs (AMD EPYC), summing to 2.0 min.", "Its runs, timed or not, include those on the perfect crystal, and the semilocal search for the defect's structures."]}}